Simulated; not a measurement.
{"material": "amorphous SiO₂/largely crystalline HfO₂ with an oxide layer of 50% Mg and 50% Sm", "family": "dipole layers between amorphous silica and largely crystalline hafnia", "design": {"dopant": "Mg", "codopant": "Sm", "share": 50}, "added_cations_1e14_per_cm2": {"Mg": 3.63, "Sm": 3.63}, "method": "Learned potentials made this structure. NEP89 quenched the two films, and PET-MAD relaxed them, and then, with every mass set to 25 u, melted the middle of the stack at 5000 K, held it at 3200 K for 4.5 ps, cooled it to 1400 K in 9 ps and then to 100 K, and relaxed it. r²SCAN in our DFT code at 500 eV (PAW, Γ point, dipole correction) then relaxed it for up to 12 steps, towards 0.12 eV/Å. Atoms tagged 0 stayed where the potentials put them, and those tagged 2 moved as one body. The undoped stacks' and crystalline oxides' values were calculated beforehand in our DFT code, with the same PAW files. A threshold shift is the vacuum step of a blank, which is the same stack with a layer of HfO₂, less this stack's. The learned potential is poor for open 4f shells, so it melted Y in place of Sm, and only the DFT relaxation tells the two apart. There Sm is trivalent, with its 4f electrons held in the core, so their levels are left out of the gap.", "check_against_measurements": "This method missed its check: for six elements, differences between mean shifts were 0.32 V off, where 0.25 was allowed and predicting no change gives 0.44. That supports a large change's direction, and not its size. The other quantities are unchecked. No measured shift was compared for Sm.", "limits": "There is no silicon channel, gate metal or fixed charge, and the layer was put at the interface by hand. The potentials have no explicit long-range electrostatics. PET-MAD's energies favour large dipoles more than r²SCAN's do, so it probably exaggerates differences between layers. The slab's free faces can set its gap. The melt's height is fixed by an assumed volume for each oxide, which the added thickness mostly repeats.", "note": "This is one small glass. Its step scatters from glass to glass by 0.6 to 1.2 V, depending on the layer, so only the mean of many is a prediction. A state's shares are as our DFT code divides it among the atoms, and another division would give other shares.", "caution": "Some of these results are doubtful; see the notes after them.", "zero_of_the_shifts": "The blank only adds HfO₂ to HfO₂, which should shift nothing, yet its vacuum step lies 0.26 ± 0.05 V from that of the stack with no layer, for an unknown cause. So the zero of these shifts is unsure by about that much, and those from the blank were mostly more negative than the measured ones.", "threshold_shift_of_all_cells_V": {"mean": -0.436, "standard_error": 0.072, "cells": 128, "mean_from_the_stack_with_no_layer": -0.172}, "r2SCAN": {"vacuum_step_hafnia_less_silica_eV": -0.779, "slab_gap_eV": 4.042, "highest_filled_state_shares": {"Si": 0.0, "O": 0.94, "Hf": 0.02, "Mg": 0.02, "Sm": 0.02}, "lowest_empty_state_shares": {"Si": 0.01, "O": 0.41, "Hf": 0.58, "Mg": 0.0, "Sm": 0.0}, "threshold_shift_V": -0.639, "largest_force_left_eV_per_angstrom": 0.328, "dopants": {"Mg": {"effective_coordination_number": 4.53, "oxygen_bond_angstrom": 2.068, "share_of_its_oxygens_on_Si": 0.69, "share_of_its_oxygens_on_Hf": 0.38}, "Sm": {"effective_coordination_number": 5.52, "oxygen_bond_angstrom": 2.335, "share_of_its_oxygens_on_Si": 0.55, "share_of_its_oxygens_on_Hf": 0.55}}, "Si_O_Si_bridges": 40, "oxygens_on_one_Si": 16, "O_O_bonds": 0}, "structure_from_the_learned_potentials": {"cell_angstrom": [10.5, 10.5, 29.0], "elements": "Si O O Si Si Si Si O O Si Si O Si O O O O O O Si O O Si O O O O Si O Si O Si O O O O O O Si O O O Si O Si O Si Si O Si O Si Si O O Si O O O O O O O Si O Si O O O O O O O O O Hf Hf Hf O O O Hf O Hf O Hf O Hf Hf Hf O O O Hf O O Hf Hf O O Hf Hf O O O Hf O O Hf O O Hf O O O O O Hf Hf O O Hf O O Hf O O Hf Hf O O O O O O O O O O O Hf O O O Mg Sm Mg O Mg O O O O Mg O Sm O O Sm O Sm O", "tags": "000110000011010101110110011001011111011101001111100011011110010010101010121212222212222122112112112121211122111211212122112212222111211211211122111111111111111111", "positions_angstrom": [[0.76, 0.581, 6.122], [4.452, 4.374, 8.288], [8.65, 3.185, 7.011], [4.04, 2.047, 11.465], [9.675, 5.296, 10.609], [4.683, 7.5, 6.822], [5.706, 1.906, 6.215], [0.191, 9.733, 6.829], [2.17, 0.05, 5.47], [8.631, 1.666, 6.422], [5.982, 8.662, 10.121], [4.668, 7.829, 10.626], [9.533, 9.768, 7.972], [1.145, 8.673, 15.979], [4.379, 6.017, 6.209], [8.682, 4.565, 11.638], [1.183, 1.844, 7.048], [0.997, 10.287, 13.788], [9.4, 6.862, 10.057], [0.061, 9.223, 14.916], [5.341, 3.475, 5.95], [5.747, 9.904, 9.109], [6.754, 5.503, 14.965], [3.704, 10.429, 7.725], [3.813, 7.754, 8.178], [2.733, 1.496, 12.377], [0.669, 5.584, 11.311], [9.352, 4.511, 7.615], [2.787, 3.875, 6.311], [9.648, 6.528, 15.867], [4.206, 8.718, 5.831], [1.946, 2.975, 15.534], [10.216, 9.495, 9.459], [8.237, 2.234, 14.652], [8.43, 1.057, 12.106], [7.322, 9.878, 13.701], [7.197, 1.58, 5.672], [6.213, 9.506, 11.554], [3.316, 4.198, 9.457], [0.446, 5.512, 15.929], [8.646, 0.603, 7.665], [3.698, 3.521, 10.863], [1.56, 3.396, 7.259], [2.054, 3.38, 8.804], [3.434, 7.295, 9.709], [2.634, 1.46, 15.109], [1.38, 7.013, 11.784], [2.481, 0.555, 13.67], [2.14, 7.806, 10.522], [7.62, 7.162, 7.97], [9.89, 1.242, 5.429], [4.726, 0.668, 8.755], [7.684, 10.127, 12.16], [8.498, 9.04, 11.312], [8.622, 8.436, 7.967], [9.758, 8.381, 10.598], [6.896, 7.453, 9.474], [4.025, 1.15, 10.092], [9.764, 7.03, 17.481], [9.582, 4.357, 9.211], [0.354, 4.46, 6.98], [0.203, 8.144, 11.905], [4.675, 0.869, 5.495], [4.265, 4.461, 6.664], [5.912, 9.545, 15.764], [3.661, 10.243, 6.1], [3.099, 5.733, 9.809], [8.454, 5.859, 7.386], [2.185, 6.903, 13.184], [5.608, 1.663, 7.832], [9.482, 10.328, 15.253], [6.298, 7.531, 7.083], [0.439, 2.771, 14.966], [6.519, 1.587, 23.569], [7.516, 1.63, 19.699], [5.081, 1.586, 22.043], [6.064, 1.672, 18.101], [10.336, 5.081, 22.039], [6.193, 10.335, 21.756], [8.964, 5.08, 23.507], [3.667, 6.841, 21.563], [10.331, 1.585, 22.04], [1.86, 3.066, 17.218], [5.079, 8.587, 22.049], [3.665, 10.339, 21.56], [7.666, 10.334, 23.141], [8.926, 3.326, 21.555], [3.376, 6.833, 19.447], [7.669, 6.833, 23.141], [7.67, 3.33, 23.139], [2.248, 8.622, 19.566], [6.484, 6.894, 14.281], [3.708, 8.591, 23.521], [0.778, 5.042, 18.054], [7.43, 0.166, 17.643], [8.919, 6.836, 21.556], [3.443, 10.304, 19.493], [8.594, 10.394, 19.365], [1.267, 8.586, 23.568], [10.097, 8.446, 19.766], [2.416, 6.836, 23.145], [8.598, 3.345, 19.425], [6.202, 3.334, 21.748], [9.955, 3.295, 17.799], [2.256, 1.658, 19.613], [3.523, 3.295, 19.503], [0.953, 3.333, 21.748], [6.525, 5.082, 23.568], [0.798, 1.529, 18.256], [4.821, 1.588, 19.883], [7.266, 6.708, 17.864], [2.418, 3.333, 23.142], [5.796, 5.144, 16.224], [3.776, 8.321, 15.822], [0.946, 6.835, 21.755], [2.255, 4.866, 19.384], [0.944, 10.336, 21.754], [8.596, 6.906, 19.382], [2.414, 10.337, 23.145], [8.96, 8.586, 23.511], [6.355, 4.228, 14.067], [4.069, 10.33, 16.037], [3.709, 1.586, 23.517], [3.674, 3.332, 21.559], [6.041, 5.115, 18.262], [6.194, 6.836, 21.757], [1.273, 5.083, 23.568], [10.33, 8.586, 22.041], [5.085, 5.083, 22.044], [1.888, 6.791, 17.837], [3.015, 4.133, 15.167], [4.717, 8.585, 19.895], [8.916, 10.336, 21.554], [4.756, 5.052, 19.959], [2.179, 10.439, 17.724], [6.52, 8.585, 23.571], [4.751, 10.408, 17.989], [7.54, 5.077, 19.751], [1.267, 1.589, 23.569], [10.071, 1.659, 19.874], [0.876, 8.673, 18.086], [4.713, 3.388, 17.938], [3.713, 5.084, 23.513], [8.959, 1.58, 23.514], [7.475, 0.36, 15.468], [2.486, 6.701, 15.328], [4.959, 3.463, 15.495], [7.556, 8.675, 19.52], [9.809, 1.297, 13.966], [8.412, 5.458, 15.508], [5.387, 1.587, 16.088], [9.749, 7.733, 14.763], [4.662, 6.702, 18.019], [9.172, 3.448, 15.848], [10.083, 5.208, 19.672], [7.414, 3.007, 12.628], [5.432, 2.074, 12.221], [7.284, 3.364, 17.808], [5.518, 8.668, 13.763], [10.14, 10.371, 18.003], [6.033, 8.515, 17.854], [3.751, 10.111, 13.91]]}, "structure_after_r2SCAN": {"cell_angstrom": [10.5, 10.5, 29.0], "elements": "Si O O Si Si Si Si O O Si Si O Si O O O O O O Si O O Si O O O O Si O Si O Si O O O O O O Si O O O Si O Si O Si Si O Si O Si Si O O Si O O O O O O O Si O Si O O O O O O O O O Hf Hf Hf O O O Hf O Hf O Hf O Hf Hf Hf O O O Hf O O Hf Hf O O Hf Hf O O O Hf O O Hf O O Hf O O O O O Hf Hf O O Hf O O Hf O O Hf Hf O O O O O O O O O O O Hf O O O Mg Sm Mg O Mg O O O O Mg O Sm O O Sm O Sm O", "tags": "000110000011010101110110011001011111011101001111100011011110010010101010121212222212222122112112112121211122111211212122112212222111211211211122111111111111111111", "positions_angstrom": [[0.76, 0.581, 6.122], [4.452, 4.374, 8.288], [8.65, 3.185, 7.011], [3.793, 2.05, 11.468], [9.706, 5.352, 10.563], [4.683, 7.5, 6.822], [5.706, 1.906, 6.215], [0.191, 9.733, 6.829], [2.17, 0.05, 5.47], [8.631, 1.666, 6.422], [5.966, 8.674, 9.956], [4.652, 7.916, 10.599], [9.533, 9.768, 7.972], [0.719, 8.826, 15.561], [4.379, 6.017, 6.209], [8.668, 4.702, 11.582], [1.183, 1.844, 7.048], [0.464, 10.406, 13.335], [9.425, 6.897, 9.978], [-0.384, 9.403, 14.546], [5.341, 3.475, 5.95], [5.742, 9.851, 8.89], [6.307, 5.719, 14.614], [3.704, 10.429, 7.725], [3.813, 7.754, 8.178], [2.319, 1.521, 11.993], [0.712, 5.611, 11.222], [9.352, 4.511, 7.615], [2.787, 3.875, 6.311], [9.209, 6.724, 15.426], [4.206, 8.718, 5.831], [1.558, 3.112, 15.052], [10.212, 9.53, 9.454], [7.85, 2.496, 14.258], [8.276, 1.149, 11.817], [7.14, 9.957, 13.449], [7.197, 1.58, 5.672], [6.215, 9.657, 11.252], [3.303, 4.229, 9.437], [-0.036, 5.661, 15.495], [8.646, 0.603, 7.665], [3.714, 3.524, 10.807], [1.56, 3.396, 7.259], [2.054, 3.38, 8.804], [3.426, 7.322, 9.69], [2.135, 1.54, 14.649], [1.426, 7.041, 11.694], [1.958, 0.582, 13.266], [2.097, 7.866, 10.388], [7.62, 7.162, 7.97], [9.89, 1.242, 5.429], [4.726, 0.668, 8.755], [7.632, 10.186, 11.963], [8.505, 9.024, 11.304], [8.622, 8.436, 7.967], [9.771, 8.394, 10.576], [6.877, 7.412, 9.458], [4.161, 1.113, 10.161], [9.27, 7.18, 17.045], [9.582, 4.357, 9.211], [0.354, 4.46, 6.98], [0.218, 8.125, 11.862], [4.675, 0.869, 5.495], [4.265, 4.461, 6.664], [5.401, 9.946, 15.176], [3.661, 10.243, 6.1], [3.144, 5.757, 9.841], [8.454, 5.859, 7.386], [2.362, 7.0, 12.991], [5.608, 1.663, 7.832], [9.146, 10.589, 14.969], [6.298, 7.531, 7.083], [0.067, 2.97, 14.43], [5.963, 1.771, 23.093], [6.981, 1.788, 19.274], [4.525, 1.77, 21.567], [5.551, 1.872, 17.692], [9.78, 5.265, 21.563], [5.637, 10.519, 21.28], [8.408, 5.264, 23.031], [3.111, 7.025, 21.088], [9.775, 1.769, 21.564], [1.413, 3.166, 16.707], [4.522, 8.771, 21.573], [3.109, 10.523, 21.085], [7.11, 10.518, 22.665], [8.369, 3.51, 21.08], [2.898, 7.017, 18.957], [7.113, 7.017, 22.665], [7.113, 3.514, 22.663], [1.716, 8.828, 19.145], [5.845, 7.234, 14.433], [3.152, 8.775, 23.045], [0.197, 5.265, 17.636], [6.956, 0.389, 17.146], [8.363, 7.02, 21.08], [2.933, 10.494, 19.006], [8.044, 10.55, 18.883], [0.711, 8.77, 23.092], [9.54, 8.614, 19.311], [1.86, 7.02, 22.67], [8.083, 3.516, 18.964], [5.646, 3.518, 21.272], [9.484, 3.516, 17.322], [1.712, 1.836, 19.174], [2.958, 3.467, 19.059], [0.396, 3.517, 21.272], [5.968, 5.266, 23.093], [0.285, 1.721, 17.796], [4.271, 1.751, 19.463], [6.739, 6.787, 17.357], [1.862, 3.517, 22.666], [5.386, 4.987, 15.723], [3.385, 8.698, 15.909], [0.389, 7.019, 21.279], [1.689, 5.011, 18.897], [0.387, 10.52, 21.279], [8.014, 7.08, 18.921], [1.858, 10.521, 22.669], [8.404, 8.769, 23.035], [6.002, 4.724, 13.369], [3.596, 10.698, 15.631], [3.153, 1.77, 23.041], [3.118, 3.516, 21.084], [5.518, 5.191, 17.788], [5.638, 7.02, 21.281], [0.716, 5.267, 23.092], [9.774, 8.77, 21.565], [4.529, 5.267, 21.568], [1.361, 6.993, 17.454], [2.678, 4.168, 14.625], [4.179, 8.682, 19.33], [8.359, 10.52, 21.078], [4.204, 5.294, 19.494], [1.656, 10.654, 17.294], [5.964, 8.769, 23.095], [4.286, 10.666, 17.552], [6.982, 5.239, 19.316], [0.711, 1.773, 23.094], [9.535, 1.878, 19.398], [0.374, 8.884, 17.675], [4.226, 3.525, 17.604], [3.157, 5.268, 23.037], [8.403, 1.764, 23.038], [7.106, 0.59, 15.107], [2.441, 6.848, 15.278], [4.615, 3.498, 14.542], [6.995, 8.838, 18.972], [9.452, 1.493, 13.604], [7.969, 5.672, 15.035], [4.858, 1.872, 15.674], [9.238, 7.969, 14.374], [4.019, 6.642, 17.355], [8.926, 3.771, 15.312], [9.52, 5.399, 19.243], [7.133, 3.188, 12.257], [4.933, 2.115, 12.588], [6.802, 3.517, 17.398], [5.118, 8.894, 13.253], [9.636, 10.55, 17.599], [5.456, 8.618, 17.122], [3.146, 10.064, 13.559]]}, "notes_on_the_results": {"known_limit": "Where our DFT code holds a lanthanide's 4f shell in the core, it uses pslibrary's PAW files with an added f projector. That projector was set by agreement with VASP, so a repeat in VASP isn't wholly independent. "}, "run_times": ["melt and quench of 2 cells with the learned potential PET-MAD, 64 runs (162 atoms): 2,073 to 5,385 s each on 4 vCPUs (AMD EPYC, Intel Xeon).", "r²SCAN relaxation in our DFT code, 128 runs (162 atoms): 126 to 837 s each on 16 vCPUs (AMD EPYC, Intel Xeon).", "HSE06 single point in our DFT code, 4 runs (162 atoms): 454 to 574 s each on 16 vCPUs (AMD EPYC)."]}